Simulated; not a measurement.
{"formula": "BaZnMnF6", "space_group": "P312", "property": "band gap", "method": {"name": "HSE06, without phonons or spin–orbit coupling", "program": "dft", "known_error": "We have no test on such salts of divalent manganese, and in our tests on ten ionic halides without moments, to which it gave 4 to 6 eV, HSE06 was 1.1 to 2.6 eV narrower than the measured band gap."}, "notes": ["The least direct gap is taken within one spin.", "HSE06's band edges were sought on its k-mesh, at points where the ground state's bands lie at or near their edges, and where its own levels pointed to a narrower gap. So a place that symmetry doesn't fix is usually taken from those bands, and is only rough.", "Excitations within a partly filled d shell can absorb light far below this gap.", "Coordinates of k are in the reciprocal axes of the conventional cell.", "The remaining notes are on the crystal's structure and ground state.", "r²SCAN+U can choose the wrong magnetic order, or give one to a crystal that really has none."], "caution": "The crystal's structure or ground state is in some doubt; see the notes after the results.", "values": {"band_gap_eV": 4.75, "gap_type": "indirect", "valence_top_at": "near k = (0.66, −0.32, 0.12)", "conduction_bottom_at": "Γ", "least_direct_gap_eV": 4.79, "least_direct_gap_at": "Γ", "sizes_of_the_largest_moments_within_atomic_spheres_μB": {"Mn": 4.27}}, "structure": {"cell": {"a": 5.486, "c": 5.552}, "sites": [["Ba", "1a", 0, 0, 0], ["Zn", "1d", "1/3", "2/3", 0.5], ["Mn", "1f", "2/3", "1/3", 0.5], ["F", "6l", 0.0111, 0.3799, 0.293]], "relaxed_in": "r²SCAN+U (U = 1.7 eV on Mn)", "starting_structure": "a calculated one from the Alexandria database"}, "ground_state": {"method": "r²SCAN+U", "program": "dft", "energy_above_hull_meV_per_atom": 29, "band_gap_eV": 3.57, "magnetic_order": "ferromagnetic", "kind_of_order_is_decided_in_this_method": false}, "notes_on_the_results": {"notes": ["Both edges belong to the majority spin.", "The remaining notes are on the crystal's structure and ground state.", "The magnetic order is undecided, since the lowest states are too close to rank with confidence.", "The gap depends on the order: in r²SCAN+U and on the same k-points, another state, with opposed spins and no net moment, has a gap that is 0.14 eV wider."]}, "run_times": {"this_property": ["HSE06 single point with band energies (9 atoms, 4×4×4 k-mesh, bands at 2 k-points, spin-polarised): 57 s on 16 vCPUs (AMD EPYC)."]}}